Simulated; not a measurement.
{"formula": "Y4CuIn", "space_group": "C2/c", "property": "magnetic ground state among collinear orders", "method": {"name": "r²SCAN", "program": "dft", "known_error": "On metals with no moment on V to Ni or in an f shell in our tests, it told rightly whether a magnet has a net moment or is an antiferromagnet in 4 of 7, gave moments to 7 of 18 that have no magnetic order, and made weak magnets' moments several times too large. Its competing phases and elements may have used any of our builds. Put on one zero, their energies agreed within 0.13 meV per atom in nine of ten, but about one magnetic run in fifty ended in another state."}, "notes": ["The moments are spins alone, and a site's is that within a sphere whose radius is about 0.4 of its atom's shortest bond.", "A label such as Y1 counts that element's sites, in the structure's order.", "The polarisation is averaged over about 0.1 eV."], "caution": "Some of these results are doubtful; see the notes after them.", "values": {"magnetic_order": "ferromagnetic", "kind_of_order_is_decided_in_this_method": false, "net_moment_μB_per_formula_unit": 0.54, "magnetisation_T": 0.037, "site_moments_μB": {"Y1": 0.04, "Y2": 0.06, "In": -0.05}, "spin_polarisation_at_fermi_level_percent": 26, "list_of_orders": [{"order": "parallel spins", "energy_meV_per_magnetic_atom": 0}, {"order": "no moments", "energy_meV_per_magnetic_atom": 7.7}]}, "structure": {"cell": {"a": 8.758, "b": 12.705, "c": 6.291, "beta": 107.31}, "sites": [["Y", "8f", 0.1095, 0.168, 0.0483], ["Y", "8f", 0.2067, 0.4138, 0.3978], ["Cu", "4e", 0, 0.001, 0.25], ["In", "4e", 0, 0.6242, 0.25]], "relaxed_in": "r²SCAN", "starting_structure": "a calculated one from the Alexandria database"}, "ground_state": {"method": "r²SCAN", "program": "dft", "energy_above_hull_meV_per_atom": 92}, "notes_on_the_results": {"notes": ["By their coarse meshes of k-points, the list's energies can be several meV off.", "The magnetic order is undecided, since a rougher run with opposed spins, which are slight within the atomic spheres, ended near or below parallel spins and wasn't followed up. The values are for the lowest of the other states. DFT often gives a metal weak moments that the real one lacks, so this one's may not be real.", "No state is clearly lower than this one, of those found from seven collinear starts. The list's distances and energies, per Y, are from rougher runs with fewer k-points, on the structure relaxed from parallel spins. With the two compared states relaxed and with the full k-points, the best other state lies 4.6 meV per Y higher. One rougher run, whose opposed spins are slight within the atomic spheres, ended 2.6 meV per Y above parallel spins, and isn't counted among the other states. So parallel spins may lead by less or not at all."]}}